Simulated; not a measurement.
{"formula": "OsO2", "space_group": "Pa-3", "property": "optical response and colour of a metal", "method": {"name": "r²SCAN", "program": "dft", "known_error": "In our tests on 21 metals, its reflectance near 633 nm missed the measured one by 4 percentage points in the median, but by 19 to 28 in copper, TiN and AuAl₂, and in an earlier test by 38 in VN."}, "notes": ["The spectrum is that of independent particles, without local fields or spin–orbit coupling. The free electrons' damping isn't calculated, but taken as 0.1 eV. The transitions between bands are smeared by 0.1 eV, and their lifetimes, which would smooth peaks and dips, are left out.", "A reflectance is a flat surface's at normal incidence, and the colour is that of its mirror reflection in daylight. They and ε are means over polarisations. The film is free-standing and has that mean ε, and the sunlight is AM1.5G. The sphere is far smaller than the wavelength, and a value for a range is a mean over photon energy. The dip is the lowest clear local minimum from 390 to 750 nm, and its place is only rough.", "The lowest plasmon is taken as the first energy at which ε₁ rises through zero with an ε₂ under 2, or under 5 if that zero is sharp. The strongest peak of energy loss can lie far higher.", "The remaining notes are on the crystal's structure and ground state.", "A real form can lie above another if it is made at high pressure or temperature. DFT can also misrank two forms, as r²SCAN puts rutile above anatase, and hcp Co above bcc."], "caution": "The crystal's structure or ground state is in some doubt; see the notes after the results.", "values": {"unscreened_plasma_energy_of_free_electrons_eV": 3.23, "lowest_plasmon_eV": 2.8, "interband_onset_eV": null, "width_of_clear_window_above_plasmon_eV": 0.45, "reflectance_percent": {"450 nm": 52, "550 nm": 79, "633 nm": 77, "650 nm": 78}, "permittivity_at_633_nm": {"ε1": -11, "ε2": 6.0}, "dip_in_reflectance": {"wavelength_nm": 430, "reflectance_percent": 0}, "interband_ε2": {"0.5 eV": 49, "0.75 eV": 57, "1 eV": 63, "1.25 eV": 34, "1.5 eV": 19, "2 eV": 5.5, "3 eV": 0.24, "5 eV": 6.5}, "plasmonic_quality_−ε1/ε2_at_633_nm": 1.8, "colour_CIELAB": {"L*": 91, "a*": -16, "b*": 29, "C*": 33}, "sunlight_absorbed_by_an_opaque_piece_percent": 31, "daylight_through_a_10_nm_film_percent": 63, "absorption_of_a_small_sphere_in_water_um2_per_um3": {"400 to 700 nm": 44, "700 to 1350 nm": 3.7}, "mean_interband_ε2_from_800_to_2500_nm": 46}, "structure": {"cell": {"a": 4.879}, "sites": [["Os", "4a", 0, 0, 0], ["O", "8c", 0.3491, 0.3491, 0.3491]], "relaxed_in": "r²SCAN", "starting_structure": "a calculated one from the Materials Project"}, "ground_state": {"method": "r²SCAN", "program": "dft", "energy_above_hull_meV_per_atom": 76, "magnetic_order": "none"}, "notes_on_the_results": {"notes": ["The mean ε₁ first rises through zero at 0.49 eV, but with an ε₂ of 57 that is too damped to count as a plasmon. The lowest zero that is sharp, or has little loss, is the plasmon at 2.80 eV.", "Up to 8 eV, the mean ε₂ of the transitions between bands has local peaks of 62 at 0.9 eV and 8.8 at 4.4 eV. It is already over 1 at 0.3 eV, the lowest energy that is looked at, so no onset is given. But it falls under 1 higher up. Counting only energies below 5 eV, it stays there longest from 2.48 eV, and that stretch ends at 3.24 eV. It stays under 1 from the plasmon up to 3.24 eV, which is a clear window of 0.45 eV.", "Between 0.5 and 5 eV, a small sphere of it in water absorbs with its most prominent peak at 2.50 eV, where its cross-section for each volume is 277 μm² per μm³ and ε is −3.4 + 0.95i. The sphere's plasmon needs ε₁ near −3.5 and a small ε₂.", "The remaining notes are on the crystal's structure and ground state.", "The crystal lies 76 meV per atom above another structure of this formula, a measured one (COD 9007542) in space group P4_2/mnm."]}, "run_times": {"this_property": ["r²SCAN single point with independent-particle optics (12 atoms, 500 k-points, 118 bands, k·p interpolation between the k-points): 42 s on 4 vCPUs (AMD EPYC)."]}}